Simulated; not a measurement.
{"series": "Cu adatoms on Pt(111), under strain", "what_changes": "the biaxial strain", "about": "These values are gathered from the members' own records, and the series may have further members that aren't given here. A pair of members is compared in the methods that have both. The methods disagree on it if two put it in opposite orders, each by more than any stated margin, and it's otherwise too close to tell if one is within that margin. Signs are counted likewise. A percentage is null where the mean size is within the margin. Agreement between methods doesn't show that they're right.", "quantities": [{"quantity": "barrier for hopping, in the easiest direction, in eV", "methods_and_checks": [{"for": ["3% of biaxial compression", "1.5% of biaxial compression", "1.5% of biaxial tension", "3% of biaxial tension"], "about": "Plane-wave PAW in the DFT code. Sites and paths were searched on a learned potential that was corrected to each member's first method, and were converged in every semilocal one, while any hybrid's values are single points. A barrier for hopping is the highest saddle on the lowest route that was found from the adatom's lowest site to a copy of it, less that site's energy. On flat faces, mostly of metals, r²SCAN+rVV10's barriers have a median error of 26% against 87 measurements, which misses our mark of 20%. No strained, capped, alloyed or partly covered metal was among them."}, {"for": ["no strain"], "about": "Plane-wave PAW in the DFT code. Sites and paths were searched on a learned potential that was corrected to each member's first method, and were converged in every semilocal one, while any hybrid's values are single points. A barrier for hopping is the highest saddle on the lowest route that was found from the adatom's lowest site to a copy of it, less that site's energy. On flat faces, mostly of metals, r²SCAN+rVV10's barriers have a median error of 26% against 87 measurements, which misses our mark of 20%."}], "members": [{"member": "3% of biaxial compression", "note": "Its own record lists a doubt.", "r²SCAN+rVV10": 0.159, "PBEsol": 0.161, "RPBE": 0.139}, {"member": "1.5% of biaxial compression", "note": "Its own record lists a doubt.", "r²SCAN+rVV10": 0.183, "PBEsol": 0.182, "RPBE": 0.154}, {"member": "no strain", "note": "Its own record lists a doubt.", "r²SCAN+rVV10": 0.197, "PBEsol": 0.194, "RPBE": 0.165}, {"member": "1.5% of biaxial tension", "note": "Its own record lists a doubt.", "PBEsol": 0.202, "r²SCAN+rVV10": 0.204, "RPBE": 0.172}, {"member": "3% of biaxial tension", "note": "Its own record lists a doubt.", "PBEsol": 0.205, "r²SCAN+rVV10": 0.207, "RPBE": 0.177}], "agreement": {"margin": 0.02, "all methods": {"on_each_member's_sign": {"agree": 5, "disagree": 0}, "on_each_pair's_order": {"agree": 4, "disagree": 0, "too_close_to_tell": 6}}, "PBEsol against r²SCAN+rVV10": {"on_each_member's_sign": {"agree": 5, "disagree": 0}, "on_each_pair's_order": {"agree": 5, "disagree": 0, "too_close_to_tell": 5}, "mean_difference": -0.0012, "mean_absolute_difference_as_percent_of_the_mean_size": 1.1, "mean_absolute_difference_in_changes_between_members_as_percent_of_their_mean_size": 9.4}, "RPBE against r²SCAN+rVV10": {"on_each_member's_sign": {"agree": 5, "disagree": 0}, "on_each_pair's_order": {"agree": 4, "disagree": 0, "too_close_to_tell": 6}, "mean_difference": -0.0286, "mean_absolute_difference_as_percent_of_the_mean_size": 15.1, "mean_absolute_difference_in_changes_between_members_as_percent_of_their_mean_size": 23.1}}}, {"quantity": "adsorption energy, in eV", "methods_and_checks": ["Plane-wave PAW in the DFT code. Sites and paths were searched on a learned potential that was corrected to each member's first method, and were converged in every semilocal one, while any hybrid's values are single points. An adsorption energy is from the clean slab and the free atom, and is negative where the atom binds. Against 26 measured adsorption energies of metal atoms, nearly all on metals, r²SCAN+rVV10's median error is 26% (0.53 eV; always guessing the measured median gives 15%), and it binds too strongly in 21. That misses our mark of 10%."], "members": [{"member": "3% of biaxial compression", "note": "Its own record lists a doubt.", "r²SCAN+rVV10": -3.597, "PBEsol": -3.477, "RPBE": -2.668}, {"member": "1.5% of biaxial compression", "note": "Its own record lists a doubt.", "r²SCAN+rVV10": -3.657, "PBEsol": -3.531, "RPBE": -2.725}, {"member": "no strain", "note": "Its own record lists a doubt.", "r²SCAN+rVV10": -3.73, "PBEsol": -3.6, "RPBE": -2.788}, {"member": "1.5% of biaxial tension", "note": "Its own record lists a doubt.", "PBEsol": -3.674, "r²SCAN+rVV10": -3.761, "RPBE": -2.852}, {"member": "3% of biaxial tension", "note": "Its own record lists a doubt.", "PBEsol": -3.747, "r²SCAN+rVV10": -3.821, "RPBE": -2.907}], "agreement": {"margin": 0.02, "all methods": {"on_each_member's_sign": {"agree": 5, "disagree": 0}, "on_each_pair's_order": {"agree": 10, "disagree": 0}}, "PBEsol against r²SCAN+rVV10": {"on_each_member's_sign": {"agree": 5, "disagree": 0}, "on_each_pair's_order": {"agree": 10, "disagree": 0}, "mean_difference": 0.107, "mean_absolute_difference_as_percent_of_the_mean_size": 2.9, "mean_absolute_difference_in_changes_between_members_as_percent_of_their_mean_size": 27.4}, "RPBE against r²SCAN+rVV10": {"on_each_member's_sign": {"agree": 5, "disagree": 0}, "on_each_pair's_order": {"agree": 10, "disagree": 0}, "mean_difference": 0.925, "mean_absolute_difference_as_percent_of_the_mean_size": 24.9, "mean_absolute_difference_in_changes_between_members_as_percent_of_their_mean_size": 15.2}}}]}